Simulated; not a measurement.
{"formula": "BaV2F6", "space_group": "P-31m", "property": "refractive index and optical absorption", "method": {"name": "r²SCAN+U by independent particles, moved to HSE06's gap, without excitons, local fields, phonons or spin–orbit coupling", "program": "dft", "known_error": "We have no test on magnets, and in our tests on 54 other crystals with direct gaps over 1.2 eV, it missed the refractive index measured below the gap by 3% on average."}, "notes": ["In a magnet one shift for all transitions is crude, and those within an ion's own shell, which colour many such crystals, are missing.", "The onsets share the error of HSE06's gap. In our tests on 44 magnetic insulators of 3d metals, HSE06 missed the measured gap, mostly an edge of absorption, by 0.7 eV on average, and was usually too wide.", "The remaining notes are on the crystal's structure and ground state.", "In our tests on five chlorides and bromides, the gap in r²SCAN with a U was up to 1.5 eV too narrow. We have tested no fluoride, whose gap may be several eV too narrow.", "r²SCAN+U can choose the wrong magnetic order, or give one to a crystal that really has none."], "structure": {"cell": {"a": 5.463, "c": 5.656}, "sites": [["Ba", "1a", 0, 0, 0], ["V", "2d", "1/3", "2/3", 0.5], ["F", "6k", 0.3648, 0, 0.2957]], "relaxed_in": "r²SCAN+U (U = 1 eV on V)", "starting_structure": "a calculated one from the Alexandria database"}, "values": {"refractive_index_at_long_wavelengths": 1.5, "electronic_permittivity": 2.25, "refractive_index_at_589_nm": 1.51, "birefringence_at_long_wavelengths": 0.005, "birefringence_at_589_nm": 0.006, "abbe_number": 66, "onset_of_direct_absorption_at_1_per_μm_eV": 5.01, "onset_above_band_gap_eV": 1.57, "onset_of_direct_absorption_at_10_per_μm_eV": 5.98, "direct_absorption_at_589_nm_per_μm": 0, "efficiency_of_an_ideal_solar_cell_0.5_μm_thick_by_direct_absorption_percent": 0.0}, "ground_state": {"method": "r²SCAN+U", "program": "dft", "energy_above_hull_meV_per_atom": 27, "magnetic_order": "antiferromagnetic"}, "notes_on_the_results": {"notes": ["Every transition is moved up by 0.96 eV, which makes the least direct gap 3.47 eV, as in HSE06. The band gap in HSE06 is 3.44 eV, and without phonons nothing is absorbed between the two.", "The transition across r²SCAN+U's least direct gap, at Γ, is forbidden or nearly so: its Kane energy 2|p|²/m is under 0.01 eV. No transition at that point up to 3.0 eV higher has a mean Kane energy of 1 eV.", "Direct absorption that is under 1 per μm, but can still matter in a thick piece, begins at the least direct gap of 3.47 eV.", "The polarisations' onsets lie close together: their spread, from where one reaches 1 per μm to where all do, is 0.01 eV.", "Up to 10 eV, the mean ε₂, smoothed, has a peak of 0.65 at 6.0 eV."]}, "run_times": {"this_property": ["HSE06 single point with band energies (9 atoms, 4×4×4 k-mesh, bands at 1 k-point, spin-polarised): 34 s on 16 vCPUs (AMD EPYC).", "r²SCAN+U single point with independent-particle optics, 2 runs (9 atoms, 7×7×7 k-mesh, spin-polarised): 54 s (1 k-point for the optics, 31 empty bands) and 9.0 min (46 empty bands) on 4 vCPUs (AMD EPYC).", "Together these used 49 vCPU-minutes."]}}